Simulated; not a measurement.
{"formula": "Cr2Se3", "space_group": "P-31c", "property": "magnetic ground state among collinear orders", "method": {"name": "r²SCAN", "program": "dft", "known_error": "On metals of V to Ni other than oxides and halides in our tests, it told rightly whether a magnet has a net moment or is an antiferromagnet in 82 of 96, made strong magnets' net moments 14% too large on average, and gave moments to 13 of 22 that have no magnetic order. Its competing phases and elements may have used one too. Put on one zero, their energies agreed within 0.13 meV per atom in nine of ten, but about one magnetic run in fifty ended in another state."}, "notes": ["The moments are spins alone, and a site's is that within a sphere whose radius is about 0.4 of its atom's shortest bond.", "A label such as Cr1 counts that element's sites, in the structure's order.", "The polarisation is averaged over about 0.1 eV.", "r²SCAN can give a metal moments that are too large, or that the real one lacks, and can choose the wrong order.", "r²SCAN's large moments on Cr made several metals' volumes over 5% too large in our tests."], "caution": "Some of these results are doubtful; see the notes after them.", "structure": {"cell": {"a": 6.333, "c": 11.788}, "sites": [["Cr", "2b", 0, 0, 0], ["Cr", "2c", "1/3", "2/3", 0.25], ["Cr", "4f", "1/3", "2/3", 0.5131], ["Se", "12i", 0.0155, 0.3415, 0.1191]], "relaxed_in": "r²SCAN", "starting_structure": "a calculated one from the Materials Project"}, "values": {"magnetic_order": "ferromagnetic", "kind_of_order_is_decided_in_this_method": true, "net_moment_μB_per_formula_unit": 6.0, "magnetisation_T": 0.68, "site_moments_μB": {"Cr1": 2.93, "Cr2": 3.03, "Cr3": 2.95, "Se": -0.14}, "spin_polarisation_at_fermi_level_percent": 100, "whole_band_gap_of_the_insulating_spin_eV": 1.29, "list_of_orders": [{"order": "parallel spins", "energy_meV_per_magnetic_atom": 0}, {"order": "spins opposed in half of the Cr2–Cr3 pairs at 3.10 Å, none of the Cr1–Cr3 pairs at 3.66 Å, half of the Cr2–Cr3 pairs at 4.60 Å and half of the Cr1–Cr2 pairs at 4.70 Å", "energy_meV_per_magnetic_atom": 19.3}, {"order": "spins opposed in none of the Cr2–Cr3 pairs at 3.10 Å, all of the Cr1–Cr3 pairs at 3.66 Å, none of the Cr2–Cr3 pairs at 4.60 Å and all of the Cr1–Cr2 pairs at 4.70 Å", "energy_meV_per_magnetic_atom": 23}, {"order": "spins opposed in all of the Cr2–Cr3 pairs at 3.10 Å, 1/3 of the Cr1–Cr3 pairs at 3.66 Å, 1/3 of the Cr2–Cr3 pairs at 4.60 Å and 2/3 of the Cr1–Cr2 pairs at 4.70 Å", "energy_meV_per_magnetic_atom": 26}]}, "ground_state": {"method": "r²SCAN", "program": "dft", "energy_above_hull_meV_per_atom": 0}, "notes_on_the_results": {"notes": ["By their coarse meshes of k-points, the list's energies can be several meV off.", "This is the lowest state found from 13 collinear starts. The list's distances and energies, per Cr, are from rougher runs with fewer k-points, on the structure relaxed from parallel spins. With the two compared states relaxed and with the full k-points, the best other state lies 14.6 meV per Cr higher. The gap depends on the magnetic order: on the k-points of the final runs in r²SCAN, an order with opposed spins at +14.6 meV per Cr has a gap of about 0.3 eV, where the given order has none. The list leaves out further states, from +27 up.", "It is a half-metal, with its gap in the minority spin.", "The ground state's bands, in r²SCAN, touch or overlap only slightly, and that functional can close a real gap."]}}